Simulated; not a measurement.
{"formula": "BaCN2", "space_group": "R-3m", "property": "band gap under pressure", "method": {"name": "r²SCAN, from cells of slightly less and more volume with the shape and atoms relaxed, at 0 K", "program": "dft", "known_error": "In our tests of r²SCAN on nine mostly stiff crystals without moments, the gap's dE/d ln V was on average 1.0 eV from the measured one and its dE/dP 7 meV per GPa, though a soft crystal's error per GPa can be many times that."}, "notes": ["The remaining notes are on the crystal's structure and ground state.", "The gap in r²SCAN is typically 20 to 30% too narrow, by our tests."], "caution": "Some of these results are doubtful; see the notes after them.", "values": {"gap_slope_with_pressure_meV_per_GPa": 37.4, "gap_slope_with_log_volume_eV": -1.89, "least_direct_gap_slope_with_log_volume_eV": -3.46, "hydrostatic_bulk_modulus_GPa": 50.5}, "measured": ["Measured on BaCN2 (tetragonal, I4/mcm): bulk modulus 69 GPa (powder, 300 K, high-pressure synchrotron X-ray diffraction in diamond anvil cell)."], "structure": {"cell": {"a": 4.304, "c": 15.31}, "sites": [["Ba", "3a", 0, 0, 0], ["C", "3b", 0, 0, 0.5], ["N", "6c", 0, 0, 0.4195]], "relaxed_in": "r²SCAN", "starting_structure": "a calculated one from the Materials Project"}, "ground_state": {"method": "r²SCAN", "program": "dft", "energy_above_hull_meV_per_atom": 10, "band_gap_eV": 3.19, "magnetic_order": "none"}, "notes_on_the_results": {"notes": ["With 2% less and more volume (steps of 0.02 in ln V), and the shape and atoms relaxed, the pressure changes by +1.06 and −0.96 GPa, which is a bulk modulus of 50.5 GPa. Each 1% of volume changes a by 0.41% and c by 0.18%.", "The r²SCAN gap changes by +35 meV when squeezed and by −40 meV when stretched, so dE/d ln V is −1.89 eV and dE/dP is 37.4 meV per GPa.", "The least direct gap changes by +69 meV when squeezed and by −69 meV when stretched, so its dE/d ln V is −3.46 eV and its dE/dP is 68.5 meV per GPa.", "Its elastic constants didn't settle whether the structure is mechanically stable, and these results are for it with its symmetry kept.", "The remaining notes are on the crystal's structure and ground state.", "The crystal lies 10 meV per atom above another structure of this formula, one from our own calculations in space group I4/mcm."]}, "run_times": {"this_property": ["r²SCAN relaxation in a fixed cell, 5 runs (4 atoms, 675 k-points): from 8 s (1 step) to 13 s (4 steps) on 4 vCPUs (AMD EPYC), summing to 52 s.", "r²SCAN single point with band energies, 3 runs (4 atoms, 128 k-points, bands at 50 k-points): 6 s each on 4 vCPUs (AMD EPYC), summing to 18 s.", "Together these used 4.7 vCPU-minutes."]}}